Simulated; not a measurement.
{"material": "ErSb on β-Ga₂O₃(001)", "family": "contacts to zinc oxide and gallium oxide", "design": {"semiconductor": "beta-Ga2O3", "face": "(001)", "contact": "ErSb"}, "name": "ErSb on β-Ga₂O₃(001)", "semiconductor": "beta-Ga2O3", "semiconductor_face": "(001)", "contact": "ErSb", "contact_structure": "rock salt", "contact_space_group": "Fm-3m", "spin": "none, so any magnetic order is left out", "terminating_element": null, "segregated_element": null, "method": "Periodic cells of alternating semiconductor and contact, each with two interfaces and its own orientation of the contact, which takes the strain. The learned potential PET-MAD chose each cell's endings and arrangement. The DFT code then relaxed all but the semiconductor's middle in r²SCAN (PAW, 480 eV). That build's own runs of the bulk crystals set its energies and levels against tables of the crystals' lattices, energies of formation and HSE06 band edges. A barrier joins r²SCAN's Fermi level to the bulk's HSE06 band edges through the electrostatic potential in that middle. It and the interface energy are means of the cell's two interfaces. The interface energy is against the bulk semiconductor and the strained contact, whose strain energy is the learned potential's, at the chemical potentials given, which are in the middle of any range that is left free, and against the pure element for any added atoms. That with no reservoir has each cell at the potentials that favour it least, of those that the two crystals allow. A relaxation has settled once its forces are under 0.12 eV/Å and the next step promises under 0.03 eV, or once they are under 0.35 eV/Å and two steps have gained under 0.03 eV.", "check_against_measurements": {"summary": "This method failed its comparison with measurements on such contacts. Against published electron barriers of 28 contacts on ZnO and β-Ga₂O₃, it was 0.57 eV off (root mean square), and 0.28 eV too low on average. The difference between two contacts was 0.75 eV off, which is worse than the 0.25 eV of predicting none, as it makes barriers vary with the metal far more than measured ones do. Compounds and interface energies are unchecked. That comparison came before the search was made to favour stoichiometric faces, and a rerun of most of its cases was still worse than predicting none. The calculated gaps of ZnO and β-Ga₂O₃ are only 2.50 and 4.19 eV, against a measured 3.35 (as quoted in Allen's thesis, University of Canterbury, 2008) and 4.88 (as quoted by Mock et al., Physical Review B 96, 245205, 2017), so hole barriers are probably too low. So these values are this method's, and aren't known to be a real contact's.", "properties": {}}, "notes": ["the 4f electrons of Er are held in the core, as for a trivalent atom", "every interface is clean and at 0 K; the search lets the outer 3 to 4 Å of each crystal mix, which for a reactive metal can take up most or all of the contact, as that may be only 11 Å thick", "the search is short and can miss the lowest arrangement, and the barriers have no image lowering or band bending", "the k-mesh is shifted to leave out the zone's centre, so states at a band's very edge aren't sampled; a negative barrier means that the Fermi level lies in the band, and its size is rough", "the learned potential was given Y in place of Er", "in choosing the cells, any more or less O than a stoichiometric face has was priced at whichever end of the semiconductor's range of chemical potentials favours it least"], "caution": "Some of these results are doubtful; see the notes after them.", "electron_barrier_eV": -0.02, "hole_barrier_eV": 4.2, "hse06_band_gap_eV": 4.19, "interface_energy_J_per_m2": -2.61, "interface_energy_with_no_reservoir_J_per_m2": 0.26, "values_are": "means over the cells", "cells_without_a_result": 0, "barrier_standard_error_eV": 0.27, "barrier_standard_error_is": "from the 0.27 eV by which such a contact's cells usually scatter", "chemical_potentials_against_the_elements_eV": {"Ga": -2.61, "O": -1.74, "Er": -1.32, "Sb": -1.32}, "cells": [{"contact_face": "(110)", "contact_strains_percent": [5.1, -0.1], "area_angstrom2": 55.9, "formula": "Er15Ga47O79Sb11", "electron_barrier_eV": -0.02, "hole_barrier_eV": 4.2, "interface_energy_J_per_m2": -2.61, "rough_electron_barriers_at_the_semiconductors_upper_and_lower_faces_from_the_field_in_its_middle_eV": [-0.09, 0.06], "k_mesh": [4, 4, 1], "largest_force_eV_per_angstrom": 0.184, "relaxation_settled": true, "thickest_mixed_layer_angstrom": 1.4, "contact_atoms": 26, "contact_atoms_over_3.6_angstrom_from_the_semiconductors": 13, "structure_from_the_learned_potential": {"lattice_angstrom": [[4.557, 6.128, 0.0], [-4.557, 6.128, 0.0], [-0.011, 1.392, 37.672]], "species": ["Sb", "Sb", "Sb", "O", "Er", "O", "Er", "Er", "Er", "O", "O", "O", "O", "O", "O", "Ga", "Ga", "O", "Ga", "O", "O", "Ga", "Ga", "Ga", "O", "O", "O", "O", "O", "O", "Ga", "Ga", "Ga", "O", "O", "O", "Ga", "Ga", "Ga", "O", "O", "O", "O", "O", "O", "Ga", "Ga", "Ga", "O", "O", "O", "Ga", "Ga", "Ga", "O", "O", "O", "O", "O", "O", "Ga", "Ga", "Ga", "O", "O", "O", "Ga", "Ga", "Ga", "O", "O", "O", "O", "O", "O", "Ga", "Ga", "Ga", "O", "O", "O", "Ga", "Ga", "Ga", "O", "O", "O", "O", "O", "O", "Ga", "Ga", "Ga", "O", "O", "O", "Ga", "Ga", "Ga", "O", "O", "O", "O", "O", "O", "Ga", "Ga", "Ga", "O", "O", "O", "Ga", "Ga", "Ga", "O", "O", "O", "O", "O", "O", "Ga", "Ga", "Ga", "O", "O", "O", "Ga", "Ga", "Er", "O", "O", "O", "Er", "O", "O", "Er", "Er", "Sb", "Sb", "Er", "Er", "Er", "Sb", "Sb", "Er", "Er", "Sb", "Sb", "Er", "Er", "Sb", "Sb"], "cartesian_positions_angstrom": [[-0.764, 11.334, -15.761], [-0.542, 1.98, -15.1], [-0.896, 7.528, -14.846], [0.034, 1.138, -13.263], [1.552, 8.58, -12.969], [1.719, 6.481, -13.069], [0.02, 5.224, -12.648], [3.51, 5.463, -12.493], [-2.677, 7.829, -12.333], [-0.03, 9.714, -11.972], [-1.52, 3.764, -12.017], [1.595, 3.858, -11.89], [-0.06, 6.203, -10.743], [-3.063, 6.312, -10.793], [3.075, 6.171, -10.566], [-1.5, 3.357, -10.218], [-0.014, 9.438, -10.147], [1.535, 8.42, -10.116], [1.507, 3.462, -10.038], [-1.588, 8.443, -10.05], [0.038, 2.364, -9.989], [1.503, 6.573, -9.548], [-1.554, 6.502, -9.547], [0.03, 0.449, -9.49], [-1.542, 4.642, -8.878], [0.027, 10.757, -8.853], [1.5, 4.736, -8.776], [-0.024, 6.757, -8.162], [-3.037, 6.728, -8.137], [3.064, 6.749, -8.094], [-3.042, 4.81, -7.433], [3.045, 4.879, -7.383], [-0.006, 4.864, -7.388], [-1.53, 9.066, -7.202], [1.518, 9.028, -7.202], [0.009, 2.939, -7.171], [-0.013, 8.076, -6.816], [-3.037, 8.07, -6.806], [3.048, 8.081, -6.795], [-1.531, 5.192, -6.285], [0.016, 11.314, -6.276], [1.515, 5.227, -6.26], [3.04, 7.616, -5.038], [-0.005, 7.618, -5.054], [-3.036, 7.609, -5.048], [-1.519, 4.751, -4.484], [0.0, 10.878, -4.484], [1.519, 4.751, -4.484], [-1.519, 9.885, -4.196], [0.0, 3.757, -4.196], [1.519, 9.885, -4.196], [-1.519, 7.976, -3.866], [0.0, 1.848, -3.866], [1.519, 7.976, -3.866], [-1.519, 6.085, -3.178], [0.0, 12.213, -3.178], [1.519, 6.085, -3.178], [3.038, 8.141, -2.462], [0.0, 8.141, -2.462], [-3.038, 8.141, -2.462], [3.038, 6.251, -1.775], [0.0, 6.251, -1.775], [-3.038, 6.251, -1.775], [3.038, 4.341, -1.445], [0.0, 4.341, -1.445], [-3.038, 4.341, -1.445], [-1.519, 3.348, -1.156], [0.0, 9.476, -1.156], [1.519, 3.348, -1.156], [-1.519, 6.604, -0.616], [0.0, 0.476, -0.616], [1.519, 6.604, -0.616], [-1.519, 2.88, 0.616], [0.0, 9.008, 0.616], [1.519, 2.88, 0.616], [-1.519, 6.136, 1.156], [0.0, 0.008, 1.156], [1.519, 6.136, 1.156], [3.038, 5.143, 1.445], [0.0, 5.143, 1.445], [-3.038, 5.143, 1.445], [-1.519, 9.361, 1.775], [0.0, 3.233, 1.775], [1.519, 9.361, 1.775], [-1.519, 7.471, 2.462], [0.0, 1.343, 2.462], [1.519, 7.471, 2.462], [-1.519, 3.399, 3.178], [0.0, 9.527, 3.178], [1.519, 3.399, 3.178], [3.038, 7.636, 3.866], [0.0, 7.636, 3.866], [-3.038, 7.636, 3.866], [3.038, 5.727, 4.196], [0.0, 5.727, 4.196], [-3.038, 5.727, 4.196], [-1.519, 4.734, 4.484], [0.0, 10.861, 4.484], [1.519, 4.734, 4.484], [-1.522, 8.0, 5.043], [0.004, 1.873, 5.042], [1.519, 8.002, 5.068], [-1.53, 4.318, 6.3], [0.01, 10.445, 6.299], [1.519, 4.233, 6.246], [-1.513, 7.512, 6.781], [-0.002, 1.385, 6.781], [1.521, 7.571, 6.846], [0.004, 6.569, 7.176], [3.037, 6.569, 7.174], [-3.037, 6.566, 7.24], [3.03, 4.663, 7.378], [0.009, 4.663, 7.378], [-3.039, 4.626, 7.468], [-0.045, 2.72, 8.113], [-1.472, 8.847, 8.114], [1.518, 8.89, 8.185], [1.521, 4.811, 8.696], [-0.016, 10.951, 8.924], [-1.501, 4.821, 8.926], [1.52, 2.949, 9.261], [-0.033, 9.039, 9.614], [-1.483, 2.913, 9.617], [-3.036, 7.206, 10.014], [3.011, 7.16, 10.122], [0.028, 7.156, 10.128], [4.532, 6.177, 10.166], [-1.493, 6.172, 10.17], [1.522, 5.678, 10.652], [1.519, 9.471, 10.721], [0.186, 3.377, 10.695], [-1.697, 9.505, 10.695], [1.533, 2.156, 12.078], [-4.446, 6.016, 12.086], [-1.648, 6.024, 12.094], [-3.051, 4.296, 12.534], [-0.507, 6.17, 14.011], [-0.719, 3.055, 14.122], [-0.808, 9.191, 14.167], [3.553, 6.158, 14.022], [1.576, 9.133, 16.298], [1.465, 3.017, 16.29], [-3.052, 6.072, 15.948], [1.535, 6.081, 16.31], [-0.839, 6.11, 18.243], [3.842, 6.104, 18.428], [-0.741, 9.155, 18.354], [-0.794, 3.06, 18.532], [1.294, 8.998, 20.678], [1.657, 2.909, 20.534], [-2.932, 5.924, 20.554], [1.438, 5.975, 20.485]]}, "structure_relaxed_in_r2scan": {"lattice_angstrom": [[4.557, 6.128, 0.0], [-4.557, 6.128, 0.0], [0.008, 1.163, 37.259]], "species": ["Sb", "Sb", "Sb", "O", "Er", "O", "Er", "Er", "Er", "O", "O", "O", "O", "O", "O", "Ga", "Ga", "O", "Ga", "O", "O", "Ga", "Ga", "Ga", "O", "O", "O", "O", "O", "O", "Ga", "Ga", "Ga", "O", "O", "O", "Ga", "Ga", "Ga", "O", "O", "O", "O", "O", "O", "Ga", "Ga", "Ga", "O", "O", "O", "Ga", "Ga", "Ga", "O", "O", "O", "O", "O", "O", "Ga", "Ga", "Ga", "O", "O", "O", "Ga", "Ga", "Ga", "O", "O", "O", "O", "O", "O", "Ga", "Ga", "Ga", "O", "O", "O", "Ga", "Ga", "Ga", "O", "O", "O", "O", "O", "O", "Ga", "Ga", "Ga", "O", "O", "O", "Ga", "Ga", "Ga", "O", "O", "O", "O", "O", "O", "Ga", "Ga", "Ga", "O", "O", "O", "Ga", "Ga", "Ga", "O", "O", "O", "O", "O", "O", "Ga", "Ga", "Ga", "O", "O", "O", "Ga", "Ga", "Er", "O", "O", "O", "Er", "O", "O", "Er", "Er", "Sb", "Sb", "Er", "Er", "Er", "Sb", "Sb", "Er", "Er", "Sb", "Sb", "Er", "Er", "Sb", "Sb"], "cartesian_positions_angstrom": [[-1.002, 10.606, -15.757], [-0.532, 2.482, -14.809], [-0.862, 7.794, -14.825], [-0.084, 1.034, -13.187], [1.568, 8.624, -12.864], [1.57, 6.524, -12.982], [-0.028, 5.14, -12.663], [3.366, 5.448, -12.608], [-2.878, 7.824, -12.376], [0.013, 9.849, -11.96], [-1.572, 3.834, -11.858], [1.537, 3.842, -11.872], [-0.05, 6.125, -10.695], [-3.032, 6.374, -10.76], [3.082, 6.128, -10.594], [-1.514, 3.352, -10.118], [-0.01, 9.489, -10.176], [1.513, 8.41, -10.086], [1.519, 3.445, -10.035], [-1.553, 8.471, -10.021], [0.031, 2.363, -9.93], [1.502, 6.542, -9.611], [-1.53, 6.53, -9.561], [0.029, 0.437, -9.53], [-1.545, 4.654, -8.8], [0.038, 10.769, -8.827], [1.51, 4.718, -8.756], [-0.023, 6.766, -8.134], [-3.039, 6.748, -8.114], [3.066, 6.76, -8.092], [-3.038, 4.85, -7.426], [3.047, 4.898, -7.403], [-0.01, 4.894, -7.393], [-1.527, 9.089, -7.145], [1.523, 9.059, -7.141], [0.004, 2.966, -7.109], [-0.008, 8.09, -6.821], [-3.039, 8.087, -6.811], [3.047, 8.085, -6.801], [-1.529, 5.222, -6.252], [0.01, 11.332, -6.257], [1.518, 5.239, -6.244], [3.04, 7.632, -5.022], [-0.003, 7.641, -5.036], [-3.038, 7.633, -5.031], [-1.519, 4.751, -4.484], [0.0, 10.878, -4.484], [1.519, 4.751, -4.484], [-1.519, 9.885, -4.196], [0.0, 3.757, -4.196], [1.519, 9.885, -4.196], [-1.519, 7.976, -3.866], [0.0, 1.848, -3.866], [1.519, 7.976, -3.866], [-1.519, 6.085, -3.178], [0.0, 12.213, -3.178], [1.519, 6.085, -3.178], [3.038, 8.141, -2.462], [0.0, 8.141, -2.462], [-3.038, 8.141, -2.462], [3.038, 6.251, -1.775], [0.0, 6.251, -1.775], [-3.038, 6.251, -1.775], [3.038, 4.341, -1.445], [0.0, 4.341, -1.445], [-3.038, 4.341, -1.445], [-1.519, 3.348, -1.156], [0.0, 9.476, -1.156], [1.519, 3.348, -1.156], [-1.519, 6.604, -0.616], [0.0, 0.476, -0.616], [1.519, 6.604, -0.616], [-1.519, 2.88, 0.616], [0.0, 9.008, 0.616], [1.519, 2.88, 0.616], [-1.519, 6.136, 1.156], [0.0, 0.008, 1.156], [1.519, 6.136, 1.156], [3.038, 5.143, 1.445], [0.0, 5.143, 1.445], [-3.038, 5.143, 1.445], [-1.519, 9.361, 1.775], [0.0, 3.233, 1.775], [1.519, 9.361, 1.775], [-1.519, 7.471, 2.462], [0.0, 1.343, 2.462], [1.519, 7.471, 2.462], [-1.519, 3.399, 3.178], [0.0, 9.527, 3.178], [1.519, 3.399, 3.178], [3.038, 7.636, 3.866], [0.0, 7.636, 3.866], [-3.038, 7.636, 3.866], [3.038, 5.727, 4.196], [0.0, 5.727, 4.196], [-3.038, 5.727, 4.196], [-1.519, 4.734, 4.484], [0.0, 10.861, 4.484], [1.519, 4.734, 4.484], [-1.522, 7.976, 5.022], [0.003, 1.848, 5.022], [1.519, 7.983, 5.043], [-1.529, 4.303, 6.277], [0.009, 10.431, 6.277], [1.519, 4.218, 6.219], [-1.515, 7.494, 6.782], [-0.004, 1.367, 6.782], [1.519, 7.552, 6.843], [0.006, 6.539, 7.11], [3.033, 6.539, 7.11], [-3.038, 6.536, 7.185], [3.029, 4.636, 7.39], [0.01, 4.636, 7.39], [-3.038, 4.598, 7.481], [-0.036, 2.702, 8.083], [-1.483, 8.83, 8.083], [1.519, 8.863, 8.155], [1.52, 4.8, 8.671], [-0.015, 10.953, 8.883], [-1.504, 4.825, 8.884], [1.52, 2.941, 9.266], [-0.043, 9.034, 9.628], [-1.476, 2.907, 9.628], [-3.037, 7.198, 10.05], [3.031, 7.146, 10.059], [0.006, 7.145, 10.062], [4.546, 6.141, 10.19], [-1.507, 6.139, 10.195], [1.52, 5.748, 10.62], [1.519, 9.444, 10.693], [0.174, 3.365, 10.645], [-1.693, 9.492, 10.645], [1.518, 2.27, 12.073], [-4.464, 5.84, 12.04], [-1.613, 5.837, 12.046], [-3.043, 4.199, 12.552], [-0.4, 5.953, 13.879], [-0.753, 2.852, 14.084], [-0.78, 8.976, 14.086], [3.434, 5.958, 13.869], [1.518, 8.934, 16.192], [1.51, 2.816, 16.183], [-3.09, 5.868, 15.831], [1.542, 5.88, 16.274], [-0.906, 5.833, 18.046], [3.83, 5.864, 18.322], [-0.747, 8.953, 18.256], [-0.788, 2.776, 18.283], [1.503, 9.057, 20.44], [1.558, 2.969, 20.313], [-2.755, 5.968, 20.522], [0.917, 6.017, 20.468]]}}], "notes_on_the_results": {"notes": ["in cell 1 one or more of the contact's atoms have at least four O neighbours, as in their oxide, which the mixed layer's thickness can miss; the barrier is that of this reacted interface", "in cell 1 the two interfaces together hold much more O than the semiconductor's formula gives, as the search could add and remove atoms; a real contact with less O to draw on could have another barrier", "at electron barriers under 0.31 eV the Fermi level is inside r²SCAN's own conduction band, whose electrons may hold the barrier up", "a negative interface energy may mean that the two crystals gain by reacting, or may come from where a free chemical potential was put in its range. The barrier is that of the arrangements found, and another search could give a different one", "the search could add or remove atoms at the chemical potentials given, as if from a reservoir, and the interface energy includes what that gained; had the two crystals been their only source, with pure elements left over, the same cells would give 0.26 J/m², or less if those elements reacted in turn", "the valence edge is the highest level on the k-mesh, without spin–orbit coupling, so the gap and the hole barrier may be a little over this method's converged values", "the bulk lattices, and any relaxation that isn't's, with its printed forces, are from older builds, which hold a lanthanide's 4f shell in the core by other PAW files: pslibrary's, with an added f projector"]}, "run_times": ["structure search with the learned potential PET-MAD, 4 runs (152 to 204 atoms): 534 to 738 s each on 16 vCPUs (AMD EPYC, Intel Xeon).", "r²SCAN relaxation (152 atoms): 291 s on 16 vCPUs (AMD EPYC).", "r²SCAN single point of a contact's cell (152 atoms): 463 s on 16 vCPUs (Intel Xeon).", "r²SCAN single point of the bulk semiconductor in the DFT code (10 atoms): 6 s on 16 vCPUs (AMD EPYC).", "r²SCAN single points of the bulk references in the DFT code, 6 runs (2 to 10 atoms): 3 to 8 s each on 8 vCPUs (AMD EPYC, Intel Xeon)."]}